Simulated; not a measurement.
{"formula": "ScVAl", "space_group": "Imma", "property": "magnetic moments under pressure", "method": {"name": "r²SCAN, from cells of slightly less and more volume with the shape and atoms relaxed, at 0 K", "program": "dft", "known_error": "In our tests of r²SCAN on three strongly magnetic metals, the net moment's fall with pressure was within 12% of the measured one in two of them, but three times too small in YFe₂, and in 29 crystals whose d ln m/d ln V was 1 or more, another meta-GGA found no magnetic order in half, and typically differed by a factor of two in the rest."}, "notes": ["r²SCAN can give V, Cr or Mn moments that are too large, or that the real metal lacks, and may then make it far too soft. In one test, on ten metals in which a third or more of the atoms were of those elements and had at least 1 μB, three bulk moduli were 24 to 43% below the measured ones, and the rest within 18%.", "The remaining notes are on the crystal's structure and ground state.", "r²SCAN's large moments on V made several metals' volumes over 5% too large in our tests."], "caution": "The crystal's structure or ground state is in some doubt; see the notes after the results.", "structure": {"cell": {"a": 5.2, "b": 5.421, "c": 7.726}, "sites": [["Sc", "4e", 0, 0.25, 0.617], ["V", "4c", 0.25, 0.25, 0.25], ["Al", "4a", 0, 0, 0]], "relaxed_in": "r²SCAN", "starting_structure": "a calculated one from the Alexandria database"}, "values": {"log_moment_slope_with_log_volume": 1.28, "hydrostatic_bulk_modulus_GPa": 90.8}, "ground_state": {"method": "r²SCAN", "program": "dft", "energy_above_hull_meV_per_atom": 20, "magnetic_order": "antiferromagnetic"}, "notes_on_the_results": {"notes": ["With 2% less and more volume (steps of 0.02 in ln V), and the shape and atoms relaxed, in the same magnetic order, the pressure changes by +1.88 and −1.75 GPa, which is a bulk modulus of 90.8 GPa. Each 1% of volume changes a by 0.46%, b by 0.29% and c by 0.25%.", "The integral of the spin density's size, which is 1.00 μB per atom, changes by −2.63% when squeezed and by +2.51% when stretched, so d ln m/d ln V is 1.28.", "The remaining notes are on the crystal's structure and ground state.", "Only some starts reach its moments, and DFT often gives such a metal moments that the real one lacks, so this one's may not be real."]}, "run_times": {"this_property": ["r²SCAN relaxation in a fixed cell, 6 runs (12 atoms, 420 k-points, spin-polarised): from 18 s (2 steps) to 74 s (3 steps) on 16 vCPUs, summing to 4.2 min."]}}